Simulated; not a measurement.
{"fragment": "CO", "formula": "CO", "covered_by": "Si*, 15 in the cell, or 13.0 a nm²", "face": "NiSi(111)", "about": "Part of a network of reactions for the thermal atomic layer deposition of NiSi on itself. The slab was cut from the crystal at rev-vdW-DF2's lattice (a = 5.156, b = 3.364, c = 5.600 Å), and is 8.2 Å thick, with its lowest 57% of atoms held and Ni and Si outermost. In rev-vdW-DF2 it had the lowest surface energy, by only 1 to 3%, of 39 endings of 9 low-index faces that aren't polar, each in its smallest cell, at chemical potentials midway between those of the film's equilibria with its two neighbouring solids. In rev-vdW-DF2's tests of this slab with Cl, CO and an adatom, a finer k-mesh than the energies' moved an energy of adsorption by up to 0.01 eV (0.8%), a wider cell (where the site was the same) by 0.009 eV (0.7%), and more held layers by 0.03 eV (2.3%), where the percentages are of those energies' mean size.", "method": "Plane-wave PAW DFT in our DFT code. rev-vdW-DF2 made the structures and vibrations, from starts that learned potentials proposed, and r²SCAN+rVV10, optB88-vdW and RPBE are single points on those structures. optB88-vdW is close kin to rev-vdW-DF2, so their agreement shows little. RPBE has no dispersion, so it binds large fragments too weakly, to the slab and to each other. A star marks what is adsorbed. Energies are electronic, with no zero-point energy unless they say so. PET-MAD ran with D3 dispersion. The slab is Ni42Si48, with its lowest 51 atoms held, in a cell of 1.16 nm² by 27.5 Å, with a dipole correction. Its k-mesh is 2×2 shifted for structures and 3×3 shifted for energies, which are extrapolated from a Gaussian smearing of 0.2 eV. Each energy had a search for lower electronic states. rev-vdW-DF2's also tested for a magnet, and the other methods have spin only where it found one. In a bond or a structure the slab's atoms are marked (s) and the layer's (l), and z is from the slab's highest atom under the layer alone. Atoms count as bonded within 1.22 times the sum of their covalent radii plus 0.1 Å, and hollows of different stacking aren't told apart. Wavenumbers are with the slab held still, so by the reduced mass the stretch of a bond to one of its atoms is too low, by up to about half where that atom is much the lighter. The layer is held still too, so the stretch of a heavy atom's bond to one of its light atoms can be several times too low. The layer serves as the surface. Its atoms stay near their places in the lowest arrangement found in which all touch the slab, and none of the slab's moves by over about 1.8 Å. Each energy is taken against that layer alone. Whatever the equation names is added to the whole layer. Whether such a layer would form, or last at a process's temperature, isn't tested here.", "the_layer_alone_in_rev-vdW-DF2": {"copies_by_their_bonds": {"Si to 2 Si": 6, "Si to 2 Ni and 1 Si": 3, "Si to 1 Ni and 2 Si": 3, "Si to 1 Ni and 1 Si": 3}, "contacts_of_bonding_length_between_copies": {"Si–Si": 21}}, "known_errors": ["Against 9 binding energies of H, O and small molecules on Ru, Rh and Ir, derived from measurements, the mean absolute error was 0.33 eV (29% of the mean size) in rev-vdW-DF2, 0.49 (43%) in r²SCAN+rVV10, 0.33 (29%) in optB88-vdW and 0.29 (25%) in RPBE. In rev-vdW-DF2, all of them were too strong. RPBE's error is mostly that of NH₃ and two alkanes, which it binds too weakly or not at all. In rev-vdW-DF2, 7 differences between them of over 0.2 eV (0.61 on average) were 25% off, and 100% had the right sign. So rev-vdW-DF2 missed our pass mark (0.2 eV and 25%, with differences under 50% off and 85% right in sign). Trends between faces are barely tested. No measured case had a halogen, a precursor or a large ligand, or was on Mo or a compound.", "That check is of clean faces. Among spectators only two values were checked, water's binding among O on Ru and CO's barrier to burning among O on Rh (with 0.44 of a layer, against the measured 0.5), and the mean absolute error was 0.18 eV (20% of the mean size) in rev-vdW-DF2, 0.33 (37%) in r²SCAN+rVV10, 0.18 (21%) in optB88-vdW and 0.27 (30%) in RPBE. These are too few for a pass.", "A lower arrangement may exist. A fragment that is no step's reactant has seldom had such a start.", "Of 161 random states and tops on covered faces, a search twice as long from another seed found one lower by over 0.1 eV for 29 (18%), by 1.12 eV at most, and only a higher one for 25. It found one for 1 of the 2 that had none.", "In 14 random cases with no spin in the narrower cells, VASP's r²SCAN+rVV10 gave the saddles' heights over their two ends within 0.008 eV of this program's on average (1.0% of their mean size), and 0.04 eV at worst."], "search": "The learned potential PET-MAD relaxed 40 starts, and then 16 changes to the lowest. Another learned potential relaxed the lowest again, with more starts. DFT relaxed 5 of the proposed structures.", "reaction": "CO(g) → CO*", "its_energy_eV": {"covered": {"rev-vdW-DF2": -0.29, "r²SCAN+rVV10": -0.29, "optB88-vdW": -0.29, "RPBE": 0.18, "range": "0.47 eV, 179% of their mean size (0.00 eV without RPBE)", "signs": "differ, but only by RPBE's"}, "clean": {"rev-vdW-DF2": -1.01, "r²SCAN+rVV10": -1.08, "optB88-vdW": -0.98, "RPBE": -0.68}}, "rise_from_the_clean_face_eV": {"rev-vdW-DF2": 0.72, "r²SCAN+rVV10": 0.78, "optB88-vdW": 0.69, "RPBE": 0.86, "range": "0.17 eV, 22% of their mean size (0.09 eV without RPBE)", "signs": "agree"}, "in_rev-vdW-DF2": {"bonded": "C to 2 Si", "bonded_on_the_clean_face": "C to 2 Si", "bonds_to_the_slab_Å": {"C1–Si(l)": [1.95, 1.95]}, "own_bonds_Å": {"C1–O2": 1.21}, "bader_charge_e": -1.22, "bader_charges_e": {"C1": -0.17, "O2": -1.05}, "work_function_eV": {"the_layer_alone": 4.43, "with_it": 4.82}, "wavenumbers_cm-1": "63 207 319 402 570 1624", "structure_Å": "C1 0.00 0.00 2.79; O2 -0.25 0.14 3.97; Si(l) 0.12 -1.64 1.76; Si(l) 0.85 1.27 1.58"}, "run_times": ["a search for a fragment's layers with the learned potential PET-MAD (111 atoms): 1,681 s on 16 vCPUs (AMD EPYC).", "anneals by molecular dynamics, and relaxations with a learned potential, and not DFT (105 atoms): 44 s on one shared H100.", "relaxations with a learned potential, and not DFT, 2 runs (105 to 107 atoms): 4 to 10 s each on one shared H100.", "rev-vdW-DF2 relaxation of a slab in our DFT code, 9 runs (105 to 107 atoms): 53 to 678 s each on 16 vCPUs (AMD EPYC, Intel Xeon).", "rev-vdW-DF2 single point on a slab in our DFT code, with a search for lower electronic states, 5 runs (105 to 107 atoms): 46 to 992 s each on 16 vCPUs (AMD EPYC, Intel Xeon).", "a search for a fragment's poses with the learned potential PET-MAD (107 atoms): 180 s on 16 vCPUs (AMD EPYC).", "r²SCAN+rVV10 single point on a slab in our DFT code, with a search for lower electronic states, 2 runs (105 to 107 atoms): 299 to 355 s each on 16 vCPUs (Intel Xeon).", "optB88-vdW single point on a slab in our DFT code, with a search for lower electronic states, 2 runs (105 to 107 atoms): 99 to 111 s each on 16 vCPUs (Intel Xeon).", "RPBE single point on a slab in our DFT code, with a search for lower electronic states, 2 runs (105 to 107 atoms): 50 to 66 s each on 16 vCPUs (AMD EPYC, Intel Xeon).", "rev-vdW-DF2 force constants of an adsorbate by finite differences in our DFT code (107 atoms): 210 s on 16 vCPUs (AMD EPYC)."]}